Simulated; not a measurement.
{"formula": "K2AgNbS4", "space_group": "Fddd", "property": "Bader charges", "method": {"name": "r²SCAN+rVV10, with Bader's analysis of the density", "program": "our DFT code", "known_error": "In our tests on over 100 crystals, our DFT code's and VASP's mean charges of an element differed by 0.01 e in the median, and by about 0.3 e at most, in perchlorates, where our DFT code's match a calculation with all the electrons."}, "notes": ["A Bader charge is not an oxidation state: in a salt it's usually smaller, and in an alloy it also counts how the atoms share the space.", "Our own script averages the atoms' charges, and gives any maximum of the density on a bond between two like atoms of a non-metal or metalloid to those atoms.", "The remaining notes are on the crystal's structure and ground state.", "r²SCAN+rVV10 puts Cu's and Ag's filled d levels too high, so such a compound's gap is typically 0.6 to 1.1 eV too narrow, and can close."], "structure": {"origin_choice": 2, "cell": {"a": 5.889, "b": 13.079, "c": 22.374}, "sites": [["K", "16g", 0.125, 0.125, 0.4434], ["Ag", "8a", 0.125, 0.125, 0.125], ["Nb", "8b", 0.125, 0.125, 0.625], ["S", "32h", 0.0904, 0.2701, 0.9343]], "relaxed_in": "r²SCAN+rVV10", "starting_structure": "a measured one from the Crystallography Open Database"}, "values": {"mean_charges_e": {"K": 0.84, "Ag": 0.32, "Nb": 1.85, "S": -0.96}, "mean_basin_volumes_Å3": {"K": 22.2, "Ag": 22.1, "Nb": 13.8, "S": 33.8}}, "ground_state": {"method": "r²SCAN+rVV10", "program": "our DFT code", "energy_above_hull_meV_per_atom": 0, "magnetic_order": "none"}, "run_times": {"this_property": ["Our DFT code, r²SCAN+rVV10 single point with Bader charges (16 atoms, 120 k-points): 19 s on 16 vCPUs (AMD EPYC)."]}}